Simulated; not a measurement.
{"formula": "Rh", "space_group": "Fm-3m", "property": "relaxed structure and ground state", "method": {"name": "vdW-DF-cx", "program": "VASP 6.6.1", "in_general": "The crystal is relaxed with density functional theory in VASP, a plane-wave PAW code, using vdW-DF-cx, a nonlocal van der Waals functional, with spin. DFT starts from a learned potential's guess (PET-MAD or PET-OMat) where that lies near the starting structure, and from the starting structure too where the guess goes far. A few collinear magnetic orders are tried wherever a moment survives, and the relaxation keeps the starting symmetry unless such an order lowers it. All this is at 0 K, for perfectly ordered crystals, without zero-point energy, spin–orbit coupling or a Hubbard U. VASP gives the energies, forces and stresses, and our own optimiser moves the atoms and the cell, with the stress corrected for the finite cutoff."}, "values": {"volume_Å3_per_atom": 13.59, "density_g_per_cm3": 12.58, "formation_energy_eV_per_atom": 0.0, "band_gap_eV": 0.0, "magnetic_order": "none"}, "structure": {"cell": {"a": 3.788}, "sites": [["Rh", "4a", 0, 0, 0]], "relaxed_in": "vdW-DF-cx", "starting_structure": "a measured one from the Crystallography Open Database", "before_relaxation": {"space_group": "Fm-3m", "cell": {"a": 3.803}, "sites": [["Rh", "4a", 0, 0, 0]]}}, "measured": ["Measured at an unlisted temperature: a = 3.803 Å (Wyckoff, Crystal Structures, volume 1, 1963; COD 9008482). The relaxed volume is 1.2% smaller."], "notes_on_the_results": {"notes": ["Relaxed Rh: space group Fm-3m, 1 atom in the primitive cell, 13.59 Å³ per atom, 12.58 g/cm³", "Neighbours: Rh has 12 Rh at 2.68 Å [cuboctahedron].", "Formation energy: 0.000 eV per atom, from fcc Rh (space group Fm-3m).", "Magnetism: no moments. No lower state came from starting with parallel or opposed spins.", "Band gap (vdW-DF-cx): none, so it is a metal. The density of states at the Fermi level, averaged over about 0.1 eV, is 1.27 per eV per atom."]}, "run_times": {"this_calculation": ["VASP, vdW-DF-cx single point, 5 runs (light settings): from 8 s (1 atom, 14×14×14 k-mesh) to 25 s (2 atoms, 1,372 k-points, spin-polarised) on 16 vCPUs, summing to 77 s.", "The learned potential PET-OMat, finite-difference Hessian to precondition DFT's relaxation, 2 runs (1 atom): 10 to 13 s each on 4 vCPUs (Intel Xeon).", "VASP, vdW-DF-cx relaxation, 2 runs (1 atom): 18 s (20×20×20 k-mesh, 3 steps) and 22 s (15×15×15 k-mesh, 2 steps) on 16 vCPUs (AMD EPYC).", "VASP, vdW-DF-cx single point with band energies (1 atom, 15×15×15 k-mesh, bands at 256 k-points): 24 s on 16 vCPUs (Intel Xeon).", "Together these used 39 vCPU-minutes."]}}